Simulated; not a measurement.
{"material": "amorphous SiO₂/largely crystalline HfO₂ with an oxide layer of 75% Be and 25% Sr", "family": "dipole layers between amorphous silica and largely crystalline hafnia", "design": {"dopant": "Be", "codopant": "Sr", "share": 25}, "added_cations_1e14_per_cm2": {"Be": 5.44, "Sr": 1.81}, "method": "Learned potentials made this structure. NEP89 quenched the two films, and PET-MAD relaxed them, and then, with every mass set to 25 u, melted the middle of the stack at 5000 K, held it at 3200 K for 4.5 ps, cooled it to 1400 K in 9 ps and then to 100 K, and relaxed it. r²SCAN at 500 eV (PAW, Γ point, dipole correction) then relaxed it for up to 12 steps, towards 0.12 eV/Å. Atoms tagged 0 stayed where the potentials put them, and those tagged 2 moved as one body. The undoped stacks' and crystalline oxides' values were calculated beforehand in the DFT code, with the same PAW files. A threshold shift is the vacuum step of a blank, which is the same stack with a layer of HfO₂, less this stack's.", "check_against_measurements": "This method missed its check: for six elements, differences between mean shifts were 0.32 V off, where 0.25 was allowed and predicting no change gives 0.44. That supports a large change's direction, and not its size. The other quantities are unchecked. No measured shift was compared for Be. Measured with Sr alone, in other stacks: the most negative of five caps of unknown dose (Kirsch et al., Applied Physics Letters, 2008), whose shifts were 0.25 to 0.6 V in size (Sivasubramani et al., VLSI Symposium 2007).", "limits": "There is no silicon channel, gate metal or fixed charge, and the layer was put at the interface by hand. The potentials have no explicit long-range electrostatics. PET-MAD's energies favour large dipoles more than r²SCAN's do, so it probably exaggerates differences between layers. The slab's free faces can set its gap. The melt's height is fixed by an assumed volume for each oxide, which the added thickness mostly repeats.", "note": "This is one small glass. Its step scatters from glass to glass by 0.6 to 1.2 V, depending on the layer, so only the mean of many is a prediction. A state's shares are as the DFT code divides it among the atoms, and another division would give other shares.", "zero_of_the_shifts": "The blank only adds HfO₂ to HfO₂, which should shift nothing, yet its vacuum step lies 0.26 ± 0.05 V from that of the stack with no layer, for an unknown cause. So the zero of these shifts is unsure by about that much, and those from the blank were mostly more negative than the measured ones.", "threshold_shift_of_all_cells_V": {"mean": -0.321, "standard_error": 0.072, "cells": 128, "mean_from_the_stack_with_no_layer": -0.056}, "r2SCAN": {"vacuum_step_hafnia_less_silica_eV": -0.316, "slab_gap_eV": 4.325, "highest_filled_state_shares": {"O": 0.95, "Si": 0.0, "Hf": 0.04, "Be": 0.0, "Sr": 0.0}, "lowest_empty_state_shares": {"O": 0.64, "Si": 0.11, "Hf": 0.18, "Be": 0.03, "Sr": 0.05}, "threshold_shift_V": -0.913, "largest_force_left_eV_per_angstrom": 0.078, "dopants": {"Be": {"effective_coordination_number": 3.35, "oxygen_bond_angstrom": 1.584, "share_of_its_oxygens_on_Si": 0.47, "share_of_its_oxygens_on_Hf": 0.59}, "Sr": {"effective_coordination_number": 4.66, "oxygen_bond_angstrom": 2.503, "share_of_its_oxygens_on_Si": 0.22, "share_of_its_oxygens_on_Hf": 0.67}}, "Si_O_Si_bridges": 43, "oxygens_on_one_Si": 10, "O_O_bonds": 0}, "structure_from_the_learned_potentials": {"cell_angstrom": [10.5, 10.5, 28.0], "elements": "O Si O O Si Si O O O O O Si O Si O Si O O Si O O O O Si Si O Si O Si O Si O O O Si Si O O Si O O O Si O Si O Si Si Si O O O Si Si O O O Si O O O O O O O Si O O O O O O O O O Hf Hf O O O O O O O O Hf O O O O O O O Hf O O O O O O Hf Hf O O O O Hf O Hf Hf O O O Hf Hf O O O O Hf O O O Hf O Hf O O O Hf Hf Hf O Hf O Hf O Hf Hf Hf Hf O O Hf Be Be Be O O Be Be Be O Sr Sr O O O O O", "tags": "1000001100100110001011011011110010101011100100010011000011100010000010102122111222221221122212122111122111111221111212211121222222222211112211111111111111111111", "positions_angstrom": [[8.399, 9.46, 9.64], [5.124, 1.172, 6.236], [5.323, 3.706, 8.574], [8.865, 1.651, 5.939], [7.66, 2.62, 6.458], [10.136, 1.412, 6.909], [7.46, 1.642, 12.442], [2.955, 2.593, 12.061], [8.237, 4.099, 6.205], [4.528, 6.225, 8.58], [0.164, 8.541, 12.277], [8.641, 9.618, 8.066], [7.549, 8.554, 5.214], [3.58, 10.38, 15.948], [2.898, 9.002, 15.33], [0.167, 6.698, 8.6], [8.772, 8.165, 7.364], [3.753, 8.69, 9.041], [2.894, 10.005, 9.456], [9.89, 0.076, 7.787], [9.831, 4.242, 10.148], [4.848, 0.986, 12.59], [0.75, 8.021, 7.804], [9.717, 7.451, 11.565], [1.686, 9.13, 12.0], [2.434, 0.303, 8.1], [7.272, 8.768, 10.578], [8.137, 7.849, 11.609], [2.284, 3.436, 10.884], [3.295, 4.328, 9.989], [5.025, 7.752, 8.624], [9.002, 6.321, 5.395], [6.126, 1.825, 10.298], [10.246, 2.674, 7.938], [9.036, 1.877, 12.116], [6.013, 2.256, 8.771], [9.854, 0.881, 13.105], [3.163, 4.462, 7.176], [10.25, 2.763, 9.564], [1.353, 4.529, 11.766], [6.496, 9.899, 11.403], [3.552, 1.296, 5.856], [1.809, 5.321, 6.874], [3.627, 0.535, 10.408], [9.44, 5.14, 6.424], [1.423, 5.681, 8.427], [2.34, 0.419, 6.49], [10.206, 4.573, 11.708], [8.935, 7.883, 5.755], [7.305, 10.165, 7.341], [1.728, 9.3, 10.381], [9.513, 3.385, 12.569], [4.047, 4.688, 8.568], [1.264, 8.144, 6.255], [5.156, 1.198, 7.874], [0.493, 4.634, 6.154], [6.227, 7.889, 9.72], [6.172, 0.959, 11.664], [9.383, 1.73, 10.513], [9.471, 5.82, 7.901], [0.996, 1.225, 6.084], [10.416, 8.448, 5.351], [9.757, 5.993, 12.314], [2.024, 6.709, 6.008], [6.22, 2.295, 5.746], [6.49, 9.203, 6.293], [7.465, 2.416, 8.062], [5.609, 8.139, 7.148], [10.241, 7.138, 10.069], [2.268, 9.375, 5.967], [1.306, 2.545, 9.969], [5.518, 10.246, 5.558], [4.52, 5.072, 22.736], [9.535, 1.382, 17.07], [7.004, 10.32, 20.968], [8.479, 3.321, 22.355], [9.499, 6.878, 18.543], [2.937, 5.52, 15.822], [0.467, 5.05, 19.109], [1.754, 3.317, 20.969], [4.522, 8.569, 22.732], [7.002, 3.322, 20.973], [9.727, 3.329, 20.768], [4.522, 1.57, 22.733], [0.556, 8.697, 19.026], [5.89, 5.072, 21.263], [4.48, 10.323, 20.776], [5.012, 10.096, 16.672], [7.577, 1.522, 15.517], [1.755, 6.817, 20.972], [2.08, 1.565, 22.783], [9.774, 1.573, 22.721], [5.382, 3.518, 16.936], [0.641, 5.068, 21.254], [4.913, 3.274, 13.94], [7.334, 8.572, 22.784], [2.079, 5.065, 22.784], [7.572, 0.449, 18.093], [8.397, 9.236, 14.705], [5.312, 1.649, 19.124], [9.244, 0.315, 15.167], [0.644, 8.567, 21.252], [4.476, 6.823, 20.777], [0.287, 3.645, 16.95], [2.636, 2.951, 17.609], [8.463, 5.157, 18.979], [5.748, 10.324, 18.459], [0.622, 6.774, 17.103], [4.53, 6.836, 18.693], [0.645, 1.567, 21.252], [7.335, 1.57, 22.783], [4.502, 7.047, 14.408], [0.338, 1.6, 19.062], [9.49, 10.18, 18.59], [4.331, 3.404, 18.627], [2.08, 8.569, 22.783], [8.223, 6.639, 16.995], [7.004, 6.82, 20.973], [1.757, 10.318, 20.966], [1.75, 5.014, 17.367], [3.133, 7.971, 18.058], [7.168, 4.796, 15.345], [9.773, 5.073, 22.729], [9.621, 3.484, 18.662], [9.775, 8.569, 22.724], [8.48, 6.819, 22.356], [4.475, 3.326, 20.778], [9.727, 6.822, 20.767], [7.333, 5.07, 22.786], [3.225, 3.316, 22.362], [8.481, 10.319, 22.353], [5.892, 1.57, 21.261], [9.73, 10.321, 20.767], [3.227, 10.317, 22.359], [8.491, 8.547, 18.866], [6.318, 3.094, 15.273], [0.809, 1.151, 15.046], [7.041, 5.093, 17.455], [3.226, 6.817, 22.362], [5.893, 8.571, 21.261], [1.111, 1.694, 16.997], [7.864, 3.178, 17.649], [5.374, 6.434, 16.876], [1.508, 8.591, 17.194], [7.984, 1.707, 17.115], [0.91, 0.859, 13.542], [4.245, 6.372, 15.78], [3.229, 5.201, 18.714], [3.748, 1.125, 14.972], [3.425, 8.117, 14.098], [3.322, 1.031, 11.81], [4.322, 1.864, 13.77], [10.328, 9.672, 16.726], [3.327, 5.059, 13.428], [7.084, 7.354, 14.954], [2.473, 0.133, 17.165], [5.729, 5.023, 19.12], [1.938, 0.162, 12.606], [2.72, 8.125, 12.728], [5.716, 8.466, 19.163]]}, "structure_after_r2SCAN": {"cell_angstrom": [10.5, 10.5, 28.0], "elements": "O Si O O Si Si O O O O O Si O Si O Si O O Si O O O O Si Si O Si O Si O Si O O O Si Si O O Si O O O Si O Si O Si Si Si O O O Si Si O O O Si O O O O O O O Si O O O O O O O O O Hf Hf O O O O O O O O Hf O O O O O O O Hf O O O O O O Hf Hf O O O O Hf O Hf Hf O O O Hf Hf O O O O Hf O O O Hf O Hf O O O Hf Hf Hf O Hf O Hf O Hf Hf Hf Hf O O Hf Be Be Be O O Be Be Be O Sr Sr O O O O O", "tags": "1000001100100110001011011011110010101011100100010011000011100010000010102122111222221221122212122111122111111221111212211121222222222211112211111111111111111111", "positions_angstrom": [[8.388, 9.471, 9.639], [5.124, 1.172, 6.236], [5.323, 3.706, 8.574], [8.865, 1.651, 5.939], [7.66, 2.62, 6.458], [10.136, 1.412, 6.909], [7.52, 1.67, 12.389], [3.018, 2.582, 12.086], [8.237, 4.099, 6.205], [4.528, 6.225, 8.58], [0.192, 8.594, 12.244], [8.641, 9.618, 8.066], [7.549, 8.554, 5.214], [3.778, 10.938, 15.612], [3.174, 9.554, 14.941], [0.167, 6.698, 8.6], [8.772, 8.165, 7.364], [3.753, 8.69, 9.041], [2.907, 10.015, 9.44], [9.89, 0.076, 7.787], [9.942, 4.331, 10.119], [4.898, 1.106, 12.564], [0.75, 8.021, 7.804], [9.744, 7.498, 11.55], [1.696, 9.189, 11.918], [2.434, 0.303, 8.1], [7.267, 8.785, 10.585], [8.152, 7.866, 11.61], [2.324, 3.454, 10.933], [3.312, 4.348, 10.007], [5.025, 7.752, 8.624], [9.002, 6.321, 5.395], [6.159, 1.813, 10.278], [10.246, 2.674, 7.938], [9.064, 1.956, 12.01], [6.013, 2.256, 8.771], [10.019, 0.994, 12.875], [3.163, 4.462, 7.176], [10.301, 2.832, 9.548], [1.403, 4.544, 11.805], [6.495, 9.907, 11.42], [3.552, 1.296, 5.856], [1.809, 5.321, 6.874], [3.676, 0.518, 10.388], [9.44, 5.14, 6.424], [1.423, 5.681, 8.427], [2.34, 0.419, 6.49], [10.257, 4.633, 11.702], [8.935, 7.883, 5.755], [7.305, 10.165, 7.341], [1.683, 9.352, 10.302], [9.462, 3.474, 12.494], [4.047, 4.688, 8.568], [1.264, 8.144, 6.255], [5.156, 1.198, 7.874], [0.493, 4.634, 6.154], [6.218, 7.895, 9.734], [6.217, 0.985, 11.664], [9.345, 1.828, 10.404], [9.471, 5.82, 7.901], [0.996, 1.225, 6.084], [10.416, 8.448, 5.351], [9.83, 6.058, 12.306], [2.024, 6.709, 6.008], [6.22, 2.295, 5.746], [6.49, 9.203, 6.293], [7.465, 2.416, 8.062], [5.609, 8.139, 7.148], [10.232, 7.182, 10.046], [2.268, 9.375, 5.967], [1.338, 2.561, 10.018], [5.518, 10.246, 5.558], [4.868, 5.587, 22.378], [9.834, 1.828, 16.799], [7.353, 10.836, 20.611], [8.828, 3.837, 21.998], [9.783, 7.336, 18.162], [3.249, 5.971, 15.474], [0.784, 5.558, 18.758], [2.103, 3.833, 20.612], [4.87, 9.085, 22.375], [7.35, 3.838, 20.615], [10.075, 3.845, 20.41], [4.871, 2.086, 22.375], [0.911, 9.226, 18.68], [6.238, 5.587, 20.905], [4.828, 10.838, 20.418], [5.223, 10.712, 16.32], [7.827, 2.008, 15.247], [2.103, 7.333, 20.614], [2.428, 2.081, 22.425], [10.123, 2.089, 22.364], [5.67, 3.969, 16.574], [0.989, 5.584, 20.897], [5.088, 3.717, 13.471], [7.682, 9.088, 22.426], [2.427, 5.581, 22.427], [7.851, 0.867, 17.714], [8.441, 9.681, 14.431], [5.659, 2.171, 18.776], [9.402, 0.663, 14.965], [0.992, 9.082, 20.895], [4.824, 7.339, 20.42], [0.593, 4.151, 16.594], [2.943, 3.45, 17.296], [8.769, 5.638, 18.625], [6.006, 10.845, 18.099], [0.916, 7.246, 16.745], [4.875, 7.319, 18.326], [0.993, 2.083, 20.894], [7.683, 2.086, 22.425], [4.797, 7.534, 14.11], [0.699, 2.135, 18.715], [9.77, 10.639, 18.279], [4.64, 3.903, 18.29], [2.428, 9.085, 22.426], [8.524, 7.054, 16.603], [7.352, 7.336, 20.616], [2.105, 10.834, 20.609], [2.073, 5.518, 17.043], [3.452, 8.319, 17.513], [7.422, 5.123, 14.954], [10.121, 5.589, 22.371], [9.948, 3.973, 18.329], [10.123, 9.085, 22.366], [8.829, 7.335, 21.999], [4.823, 3.842, 20.42], [10.076, 7.338, 20.41], [7.681, 5.586, 22.428], [3.573, 3.832, 22.004], [8.829, 10.835, 21.996], [6.24, 2.086, 20.904], [10.079, 10.837, 20.41], [3.575, 10.833, 22.002], [8.804, 8.999, 18.571], [6.474, 3.478, 14.863], [0.97, 1.549, 14.761], [7.354, 5.496, 17.078], [3.575, 7.332, 22.004], [6.241, 9.087, 20.903], [1.404, 2.227, 16.657], [8.178, 3.616, 17.395], [5.71, 6.862, 16.513], [1.773, 9.069, 16.864], [8.27, 2.184, 16.809], [1.054, 1.072, 13.339], [4.543, 6.839, 15.475], [3.557, 5.698, 18.384], [3.781, 1.781, 14.745], [3.664, 8.535, 13.849], [3.398, 0.982, 11.805], [4.258, 2.395, 13.379], [10.484, 10.008, 16.391], [3.556, 5.65, 13.101], [7.329, 7.69, 14.563], [2.675, 0.584, 16.855], [6.06, 5.516, 18.752], [2.03, 0.2, 12.506], [2.789, 8.2, 12.583], [5.992, 8.987, 18.786]]}, "run_times": ["melt and quench of 2 cells with the learned potential PET-MAD, 64 runs (160 atoms): 2,404 to 5,234 s each on 4 vCPUs (AMD EPYC, Intel Xeon).", "r²SCAN relaxation, 128 runs (160 atoms): 104 to 851 s each on 16 vCPUs (AMD EPYC, Intel Xeon).", "HSE06 single point, 4 runs (160 atoms): 372 to 573 s each on 16 vCPUs (AMD EPYC, Intel Xeon)."]}